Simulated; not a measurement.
{"formula": "TaNb3Te8", "space_group": "P-6m2", "property": "Bader charges", "method": {"name": "r²SCAN+rVV10, with Bader's analysis of the density", "program": "our DFT code", "known_error": "In our tests on over 100 crystals, our DFT code's and VASP's mean charges of an element differed by 0.01 e in the median, and by about 0.3 e at most, in perchlorates, where our DFT code's match a calculation with all the electrons."}, "notes": ["A Bader charge is not an oxidation state: in a salt it's usually smaller, and in an alloy it also counts how the atoms share the space.", "Our own script averages the atoms' charges, and gives any maximum of the density on a bond between two like atoms of a non-metal or metalloid to those atoms.", "Electrons between the atoms, as in an electride, count as an atom's unless the density has a maximum there.", "The values leave out spin–orbit coupling.", "The remaining notes are on the crystal's structure and ground state.", "r²SCAN+rVV10 can give a metal moments that are too large, or that the real one lacks, and can choose the wrong order."], "caution": "The crystal's structure or ground state is in some doubt; see the notes after the results.", "structure": {"cell": {"a": 3.703, "c": 27.785}, "sites": [["Ta", "1a", 0, 0, 0], ["Nb", "1d", "1/3", "2/3", 0.5], ["Nb", "2h", "1/3", "2/3", 0.2514], ["Te", "2g", 0, 0, 0.4345], ["Te", "2h", "1/3", "2/3", 0.0652], ["Te", "2i", "2/3", "1/3", 0.1855], ["Te", "2i", "2/3", "1/3", 0.3165]], "relaxed_in": "r²SCAN+rVV10", "starting_structure": "a calculated one, made by putting other elements into a structure from the Materials Project or the Crystallography Open Database and relaxing it with the learned potential PET-OMat"}, "values": {"mean_charges_e": {"Ta": 1.3, "Nb": 1.21, "Te": -0.61}, "mean_basin_volumes_Å3": {"Ta": 16.2, "Nb": 16.0, "Te": 33.2}}, "ground_state": {"method": "r²SCAN+rVV10", "program": "our DFT code", "energy_above_hull_meV_per_atom": 11, "magnetic_order": "ferrimagnetic", "kind_of_order_is_decided_in_this_method": false}, "notes_on_the_results": {"notes": ["The remaining notes are on the crystal's structure and ground state.", "The magnetic order is undecided, since the lowest states are too close to rank with confidence.", "A further run with spin–orbit coupling ended with markedly other moments than the ground state's, which may or may not be the coupling's doing."]}, "run_times": {"this_property": ["Our DFT code, r²SCAN+rVV10 single point with Bader charges (12 atoms, 338 k-points, spin-polarised): 1.7 min on 16 vCPUs (AMD EPYC)."]}}